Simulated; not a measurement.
{"step": "the O vacancy + H₂ → 2 H on its cations", "site": "a vacancy of O", "place": "5.1 Å into the amorphous Al₂O₃ from interface 2, amorphous In₃GaZn₂O₈ over amorphous Al₂O₃", "stack": "amorphous Al₂O₃ on amorphous In₃GaZn₂O₈", "series": ["the reactions of one O vacancy (at O234, a vacancy of O) in a stack of amorphous Al₂O₃ on amorphous In₃GaZn₂O₈, by the reagent", "the step the O vacancy + H₂ → 2 H on its cations, at the O vacancy of amorphous Al₂O₃ in a stack of amorphous Al₂O₃ on amorphous In₃GaZn₂O₈, by its depth at interface 2, amorphous In₃GaZn₂O₈ over amorphous Al₂O₃", "the O vacancy + H₂ → 2 H on its cations, at the vacancy that O234 leaves in a stack of amorphous Al₂O₃ on amorphous InGa₃Zn₂O₈, and in stacks made from the same glass, by the channel's share of In among In and Ga"], "model": "The clean cell has 270 atoms and is 11.0 × 11.0 Å in the plane. It repeats 15 Å of amorphous In₃GaZn₂O₈ and 12 Å of amorphous Al₂O₃, with no vacuum. The periodic stack has 15 Å of amorphous In₃GaZn₂O₈ and 12 Å of amorphous Al₂O₃, with two abrupt interfaces and no hydrogen. Both glasses were melted and quenched together, with walls to keep their cations from mixing, on the learned potential NEP89, and then annealed on the learned potential PET-MAD, while a restraint kept the layers from polarising along the normal. This one was chosen from 8 that r²SCAN relaxed, by their energies, gaps, built-in fields and odd coordinations. It was quenched as InGaZnO₄, and In then replaced half of the Ga, evenly in depth and on the sites with more neighbours. r²SCAN aged it by keeping whichever of 882 local disturbances lowered it, and relaxed its atoms and its period at a fixed area. The glass rearranged on that replacement, with atoms moving by up to 2.1 Å, so a site may have other neighbours than in the InGaZnO₄ stack. It is one model of many possible local structures.", "method": "Plane-wave PAW DFT in our DFT code, with waves that fade out about a cutoff of 510 eV and end at 561, the one k-point (¼, ¼, ¼) and 0.01 eV of Gaussian smearing. A model of springs sketched routes for this step, with its possible partners and the sides from which they meet. A learned potential followed those, and proposed 2 routes. The meta-GGA r²SCAN took a single point at each one's top, and relaxed the ends of each, with all atoms free in a fixed lattice. It ran a climbing-image nudged elastic band of five inner images on 1 of them. The screened hybrid HSE06 then relaxed that route's ends and band again. The values in the double range-separated hybrid HISS are single points on HSE06's structures. The values in r²SCAN+rVV10 and the GGA RPBE are single points on r²SCAN's structures. The periodic images of each stage's fitted dipole are removed by this study's own model of layered dielectrics. Every functional's start, top and end were solved with a search for lower electronic states. This is one step at one site of one model, and another mechanism can be lower. The energies have no vibrations, tunnelling or temperature.", "known_errors": "Against 10 measured activation energies of H₂'s reaction with dangling bonds and of the H's loss, with zero-point terms, HSE06 was 0.35 eV off on average (16% of their size). That missed our marks, but beat predicting no change between like cases. The others' mean misses were: HISS 0.36 eV (17%), r²SCAN 0.39 eV (18%). At the Si and Ge of a channel, its barriers counted from H₂ in the gas were on average 0.33 eV too low (21%), and its energies to free an H atom 0.48 eV too high (18%). Some of the measured barriers count from H₂ dissolved in the oxide, which could move that first error by 0.1 eV (6%) either way. Those are all in Si, SiGe, SiC or SiO₂, and no other material's, passivant's or step's energy was checked. In 162 cases drawn at random, a wider search from another seed found a top over 0.1 eV lower in r²SCAN for 11, by up to 1.05 eV (65% of its barrier). In 124 cases, VASP's r²SCAN barrier on the same structures differed by 0.01 eV on average (0.9%). A site alone was relaxed once from the clean stack's structure, with no search for lower forms. ", "notes": ["The two paths differ in whether O139–Al141 changes, so some of the functionals' spread may come from that."], "conventions": "The reaction energy is the end's less the start's. Each is this route's own local minimum, with the reactants or the products side by side, and their lowest form can lie well under it. Atoms keep their numbers in the clean stack, but for added ones and the site's own H, which follow those, and z runs across the layers. Each near atom is given in one periodic image, so a bond may cross the cell's edge. An IAO charge is an atom's charge in our DFT code's intrinsic atomic orbitals.", "bonds_in_HSE06": {"broken": ["O139–Al142", "Al158–Al167", "H271–H272"], "formed": ["Al150–H272", "Al158–H271", "Al167–H271", "Al167–H272"]}, "barrier_eV": {"HSE06": 0.94, "HISS": 1.01, "r²SCAN": 0.9, "r²SCAN+rVV10": 0.92, "RPBE": 0.97}, "reverse_barrier_eV": {"HSE06": 1.62, "HISS": 1.85, "r²SCAN": 1.6, "r²SCAN+rVV10": 1.57, "RPBE": 1.33}, "reaction_energy_eV": {"HSE06": -0.68, "HISS": -0.84, "r²SCAN": -0.69, "r²SCAN+rVV10": -0.64, "RPBE": -0.35}, "eV over the neutral site alone and H₂ in the gas": {"start": {"HSE06": 0.82, "HISS": 0.74, "r²SCAN": 0.74, "r²SCAN+rVV10": 0.62, "RPBE": 1.2}, "end": {"HSE06": 0.14, "HISS": -0.1, "r²SCAN": 0.05, "r²SCAN+rVV10": -0.02, "RPBE": 0.85}}, "agreement_of_the_functionals": {"spread_of_the_barrier": "0.11 eV, or 12% of HSE06's barrier", "all_give_the_reaction_energy_one_sign": true}, "paths": {"HSE06": {"distance_along_it_angstrom": [0.0, 1.06, 2.73, 4.43, 5.76, 7.17, 8.57], "uncorrected_energy_eV": [0.0, 0.01, 0.22, 0.94, 0.01, -0.42, -0.68], "lengths_angstrom": {"O139–Al142": [2.01, 2.02, 2.02, 2.03, 2.01, 2.09, 2.61], "Al150–H271": [4.03, 3.78, 3.37, 2.74, 2.68, 2.51, 2.4], "Al150–H272": [3.84, 3.94, 2.7, 2.05, 1.89, 1.78, 1.66], "Al158–Al167": [2.78, 2.77, 2.78, 2.98, 3.18, 3.1, 3.09], "Al158–H271": [4.67, 4.15, 3.43, 2.86, 2.81, 1.67, 1.63], "Al167–H271": [3.71, 3.09, 2.82, 2.49, 2.26, 2.24, 1.82], "Al167–H272": [3.13, 3.68, 2.59, 1.83, 1.64, 1.57, 1.6], "H271–H272": [0.74, 0.74, 0.75, 1.1, 2.14, 2.06, 2.2]}}, "r²SCAN": {"distance_along_it_angstrom": [0.0, 1.05, 2.82, 4.49, 5.89, 7.2, 8.65], "uncorrected_energy_eV": [0.0, 0.01, 0.27, 0.91, -0.02, -0.43, -0.69], "lengths_angstrom": {"O139–Al141": [2.31, 2.27, 2.29, 2.26, 2.23, 2.26, 1.99], "O139–Al142": [2.0, 2.01, 2.01, 2.03, 2.01, 2.06, 2.57], "Al150–H271": [4.05, 3.8, 3.35, 2.73, 2.64, 2.51, 2.39], "Al150–H272": [3.87, 4.0, 2.69, 2.04, 1.92, 1.76, 1.66], "Al158–Al167": [2.79, 2.78, 2.78, 2.98, 3.12, 3.11, 3.09], "Al158–H271": [4.7, 4.19, 3.39, 2.85, 2.69, 1.68, 1.63], "Al167–H271": [3.71, 3.1, 2.78, 2.49, 2.21, 2.26, 1.81], "Al167–H272": [3.14, 3.71, 2.57, 1.82, 1.63, 1.56, 1.59], "H271–H272": [0.73, 0.73, 0.74, 1.11, 2.14, 2.06, 2.19]}}}, "hydrogen's_vibrations_in_r²SCAN": {"moving_atoms_with_all_others_held": ["H271", "H272"], "harmonic_modes_per_cm": {"start": [359, 467, 543, 610, 793, 4487], "top": ["789i", 808, 1155, 1204, 1559, 1699], "end": [748, 956, 1083, 1238, 1875, 2225], "H₂ in the gas": [4437]}, "zero_point_energy_to_add_eV": {"barrier": {"H": -0.052, "D": -0.037}, "top_over_H₂_in_the_gas": {"H": 0.12, "D": 0.09}, "reverse_barrier": {"H": -0.105, "D": -0.075}, "reaction_energy": {"H": 0.054, "D": 0.038}}}, "rates": {"about": "Estimates as (kT/h) exp(−barrier/kT), with any zero-point term above, and with no entropy or tunnelling. They are for atoms that already lie as at that end, so the supply of a reactant isn't in them. A barrier under 0.15 eV has none, nor has a path with no top between its ends, or an end that is held or that lies over a dip. The isotope ratio is from the harmonic partition functions of the modes above. An error of 0.1 eV is a factor of 18 at 125 °C, and of 6 at 400 °C.", "forward at 125 °C": {"log10_per_second": {"HSE06": 1.7, "HISS": 0.8, "r²SCAN": 2.2, "r²SCAN+rVV10": 1.9, "RPBE": 1.3}, "spread_in_decades": 1.4, "rate_over_that_with_D_for_every_moving_H": 2.6}, "forward at 400 °C": {"log10_per_second": {"HSE06": 6.5, "HISS": 6.0, "r²SCAN": 6.8, "r²SCAN+rVV10": 6.6, "RPBE": 6.3}, "spread_in_decades": 0.8, "rate_over_that_with_D_for_every_moving_H": 2.2}, "reverse at 125 °C": {"log10_per_second": {"HSE06": -6.3, "HISS": -9.2, "r²SCAN": -6.0, "r²SCAN+rVV10": -5.6, "RPBE": -2.6}, "spread_in_decades": 6.6, "rate_over_that_with_D_for_every_moving_H": 2.6}, "reverse at 400 °C": {"log10_per_second": {"HSE06": 1.8, "HISS": 0.1, "r²SCAN": 2.0, "r²SCAN+rVV10": 2.2, "RPBE": 4.0}, "spread_in_decades": 3.9, "rate_over_that_with_D_for_every_moving_H": 1.9}}, "electrons_in_HSE06": {"gap of amorphous In₃GaZn₂O₈, eV": 2.26, "start": {"iao_charges": {"H271": 0.02, "H272": 0.03, "Al167": 0.97, "Al158": 1.11, "Al150": 1.07}, "localised orbitals over the valence edge of amorphous In₃GaZn₂O₈": [{"eV": 1.05, "spin": "both", "filling": 1.0, "largest_shares": {"Al167": 0.27, "Al158": 0.19, "Al150": 0.13, "O236": 0.08}}]}, "top": {"iao_charges": {"H271": -0.21, "H272": -0.02, "Al167": 1.12, "Al158": 1.23, "Al150": 1.15}, "localised orbitals over the valence edge of amorphous In₃GaZn₂O₈": [{"eV": 1.55, "spin": "both", "filling": 1.0, "largest_shares": {"H271": 0.32, "H272": 0.15, "Al167": 0.09, "O251": 0.06}}]}, "end": {"iao_charges": {"H271": -0.26, "H272": -0.25, "Al167": 1.21, "Al158": 1.24, "Al150": 1.21}, "localised orbitals over the valence edge of amorphous In₃GaZn₂O₈": [{"eV": -0.03, "spin": "both", "filling": 1.0, "largest_shares": {"H272": 0.25, "O270": 0.17, "H271": 0.15, "O199": 0.07}}]}}, "ends_in_HSE06": {"start": [{"atom": "H271", "bonds_angstrom": {"H272": 0.737}}, {"atom": "H272", "bonds_angstrom": {"H271": 0.737}}, {"atom": "Al167", "bonds_angstrom": {"O213": 1.768, "O201": 1.774, "O220": 1.815, "Al158": 2.778, "Al150": 2.803}}, {"atom": "Al158", "bonds_angstrom": {"O236": 1.733, "O267": 1.775, "O249": 1.857, "Al167": 2.778}, "bond_angles_degrees": [94.3, 104.5, 105.2, 109.3, 116.3, 127.2]}, {"atom": "Al150", "bonds_angstrom": {"O270": 1.85, "O219": 1.925, "O199": 1.947, "O236": 1.979, "O233": 2.002, "Al167": 2.803}}], "end": [{"atom": "H271", "bonds_angstrom": {"Al158": 1.634, "Al167": 1.821}, "bond_angles_degrees": [126.9]}, {"atom": "H272", "bonds_angstrom": {"Al167": 1.595, "Al150": 1.662}, "bond_angles_degrees": [130.0]}, {"atom": "Al167", "bonds_angstrom": {"H272": 1.595, "O213": 1.765, "O201": 1.774, "O220": 1.787, "H271": 1.821}}, {"atom": "Al158", "bonds_angstrom": {"H271": 1.634, "O236": 1.72, "O267": 1.763, "O249": 1.803}, "bond_angles_degrees": [89.6, 96.8, 106.5, 110.7, 121.8, 122.2]}, {"atom": "Al150", "bonds_angstrom": {"H272": 1.662, "O236": 1.895, "O270": 1.914, "O199": 1.932, "O233": 1.951, "O219": 1.998}}]}, "near_atoms_in_HSE06_angstrom": {"start": {"H272": [0.58, 2.32, -0.56], "H271": [0.09, 2.79, -0.85], "Al167": [1.37, -0.7, -0.82], "Al158": [-0.22, -1.31, 1.38], "Al150": [-1.43, -0.95, -0.86], "Al159": [-1.36, 1.81, 1.14], "O219": [0.44, 0.25], "O249": [-0.77, 0.13, 2.42], "O220": [1.49, 0.81, -1.81], "O199": [-1.36, 0.64, -1.99], "O201": [2.42, -0.49, 0.6], "O236": [-1.61, -2.11, 0.73], "Al183": [0.09, 1.25, -2.82], "O251": [0.28, 2.37, 1.63], "O270": [-1.01, -2.41, -1.91], "O267": [1.11, -2.04, 2.3], "Al145": [-2.77, 1.57, -1.16], "O213": [2.28, -1.86, -1.79], "O71": [-2.02, 2.93, -0.17], "Al152": [2.57, -0.94, 2.29], "Al188": [3.02, 1.86], "O233": [-3.32, -1.59, -1.02], "Al185": [-2.44, -0.12, 3.15], "Al190": [4.0, 0.23, 0.29], "Al141": [-4.14, -0.56, 0.34], "O200": [3.98, 0.27, -1.6], "O205": [0.2, 2.91, -3.33], "Al151": [-3.01, -3.15, 0.12], "O262": [-2.35, -1.14, -3.75], "O228": [2.35, 3.52, -1.98], "O79": [-0.39, 4.81, -1.29], "Al161": [-1.76, 4.72, 0.18], "Al147": [-3.77, -1.57, -2.81], "O139": [-4.21, -2.57, 1.38], "Al156": [1.57, 5.07, -1.19], "Al154": [-0.58, 4.48, -3.04], "Al142": [4.79, -2.8, 1.23]}, "top, those over 0.1 Å from the start": {"H272": [0.0, 0.0, 0.0], "H271": [-0.04, 1.1, 0.01], "Al158": [-0.28, -1.35, 1.46], "Al150": [-1.0, -0.9], "Al159": [-1.18, 1.7, 1.07], "O219": [-2.34, 0.31, 0.21], "O236": [-1.57, -2.18, 0.66], "O251": [0.32, 2.55, 1.73], "Al185": [-2.44, 0.01, 3.09]}, "end, those over 0.1 Å from the start": {"H272": [0.12, -1.06, -1.57], "H271": [0.31, -0.21, 0.45], "Al167": [1.49, -0.64, -0.87], "Al158": [-0.3, -1.22, 1.57], "Al150": [-1.44, -0.98, -1.01], "O249": [-0.88, 0.2, 2.52], "O220": [1.48, 0.95, -1.69], "O201": [2.54, -0.59, 0.56], "O236": [-1.34, -2.1, 0.52], "O270": [-1.29, -2.64, -1.96], "Al188": [3.04, 1.89], "Al185": [-2.5, -0.07, 3.26], "Al190": [4.1, 0.2, 0.3], "Al141": [-4.06, -0.66, 0.43], "Al151": [-2.86, -3.13, -0.02], "O139": [-3.85, -2.41, 1.3], "Al142": [4.57, -2.78, 1.2]}}, "run_times": ["r²SCAN relaxation in our DFT code (270 atoms): 64 s on 16 vCPUs (AMD EPYC).", "r²SCAN single point with a search for lower states in our DFT code, 5 runs (269 to 271 atoms): 129 to 204 s each on 16 vCPUs (AMD EPYC, Intel Xeon).", "sketches of the reaction's routes from a model of springs: 5 s on 2 vCPUs (AMD EPYC).", "searches for saddles and their ends with a learned potential, and not DFT (271 atoms): 121 s on one shared H100.", "r²SCAN single point in our DFT code, 2 runs (271 atoms): 62 to 65 s each on 16 vCPUs (Intel Xeon).", "r²SCAN relaxation of a reaction's end in our DFT code, 5 runs (269 to 271 atoms): 98 to 236 s each on 16 vCPUs (AMD EPYC, Intel Xeon).", "r²SCAN elastic band in our DFT code (271 atoms): 1,998 s on 16 vCPUs (AMD EPYC).", "HSE06 relaxation in our DFT code (270 atoms): 32 s on one H200.", "HSE06 single point with a search for lower states in our DFT code (270 atoms): 598 s on 32 vCPUs (AMD EPYC).", "HSE06 relaxation of a reaction's end in our DFT code, 3 runs (269 to 271 atoms): 17 to 18 s each on one H200.", "HSE06 elastic band in our DFT code (271 atoms): 132 s on one H200.", "HSE06 single point with a search for lower states in our DFT code, 4 runs (269 to 271 atoms): 37 to 43 s each on one H200.", "HISS single point with a search for lower states in our DFT code, 4 runs (269 to 271 atoms): 50 to 69 s each on one H200.", "HISS single point with a search for lower states in our DFT code (270 atoms): 909 s on 32 vCPUs (Intel Xeon).", "RPBE single point with a search for lower states in our DFT code, 5 runs (269 to 271 atoms): 107 to 189 s each on 16 vCPUs (AMD EPYC).", "r²SCAN+rVV10 single point with a search for lower states in our DFT code, 5 runs (269 to 271 atoms): 122 to 267 s each on 16 vCPUs (AMD EPYC, Intel Xeon).", "r²SCAN displacements of hydrogen in our DFT code, 3 runs (271 atoms): 330 to 514 s each on 16 vCPUs (AMD EPYC, Intel Xeon)."]}